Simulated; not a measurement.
{"formula": "HfZrBiAs", "space_group": "P-3m1", "property": "Bader charges", "method": {"name": "r²SCAN, with Bader's analysis of the density", "program": "our DFT code", "known_error": "In our tests on over 100 crystals, our DFT code's and VASP's mean charges of an element differed by 0.01 e in the median, and by about 0.3 e at most, in perchlorates, where our DFT code's match a calculation with all the electrons."}, "notes": ["A Bader charge is not an oxidation state: in a salt it's usually smaller, and in an alloy it also counts how the atoms share the space.", "Our own script averages the atoms' charges, and gives any maximum of the density on a bond between two like atoms of a non-metal or metalloid to those atoms.", "Electrons between the atoms, as in an electride, count as an atom's unless the density has a maximum there.", "The values leave out spin–orbit coupling."], "values": {"mean_charges_e": {"Hf": 1.56, "Zr": 1.52, "Bi": -1.23, "As": -1.85}, "mean_basin_volumes_Å3": {"Hf": 15.5, "Zr": 15.6, "Bi": 33.7, "As": 26.3}}, "structure": {"cell": {"a": 3.951, "c": 13.474}, "sites": [["Hf", "2d", "1/3", "2/3", 0.1023], ["Zr", "2d", "1/3", "2/3", 0.3957], ["Bi", "2d", "1/3", "2/3", 0.7528], ["As", "1a", 0, 0, 0], ["As", "1b", 0, 0, 0.5]], "relaxed_in": "r²SCAN", "starting_structure": "a calculated one from the Open Quantum Materials Database"}, "ground_state": {"method": "r²SCAN", "program": "our DFT code", "energy_above_hull_meV_per_atom": 1, "magnetic_order": "none"}, "run_times": {"this_property": ["Our DFT code, r²SCAN single point with Bader charges (8 atoms, 676 k-points): 70 s on 4 vCPUs (Intel Xeon)."]}}